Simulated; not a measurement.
{"formula": "RbNTeO3F4", "space_group": "P-1", "property": "orbital make-up of the electronic states", "method": {"name": "r²SCAN, with Löwdin's projections of the states", "program": "our DFT code", "known_error": "In our tests on 61 crystals, our DFT code and VASP agreed within 0.05 eV on a centre and 1 point on a share nine times in ten, but another choice of orbitals often changes a share by 10 to 60% of itself, and typically moves a centre by 0.1 eV, or by 0.3 for an early metal's d and 0.7 for a metal's p."}, "notes": ["Our DFT code projects the states on free atoms' orbitals, made orthogonal by Löwdin's method, and our own script averages over energy, so counts and shares are approximate.", "A shell's centre is the mean energy of the middle 80% of its filled states, over all its element's atoms, and its marks are the means around their 10% and 90% points. Its count includes its share of the bonds, so a formally empty shell has one too.", "What a shell has below the lowest energy that is counted, as in the 2s bands of N, O and F, is left out, so its count can be short.", "Energies are from the valence-band top, and states are counted down to −12 eV, or −17 for Rb 4p and Te 5s. A shell may have gaps between its marks, so its centre is a mean and needn't be a level. Weight in a distant band can pull a mark far out, and the centre too.", "The shares of the highest filled and the lowest empty state are means over any states that are degenerate with them. Those within 0.3 eV can differ, since a flatter band nearby can outweigh that state.", "The rest of the states lies in shells that aren't named, such as most elements' outer s, or in no orbital, as between the atoms. Most metals' empty p shells aren't projected on, so their neighbours' counts and shares take in part of that weight.", "These states are calculated without spin–orbit coupling, which would split Rb 4p and Te 5p.", "The remaining notes are on the crystal's structure and ground state.", "The gap in r²SCAN is typically 20 to 30% too narrow, by our tests."], "structure": {"cell": {"a": 8.411, "b": 8.423, "c": 10.236, "alpha": 71.09, "beta": 87.84, "gamma": 66.84}, "sites": [["Rb", "2i", 0.109, 0.2842, 0.3611], ["Rb", "2i", 0.363, 0.7628, 0.7369], ["N", "2i", -0.0012, 0.8129, 0.9841], ["N", "2i", 0.4987, 0.1696, 0.6356], ["Te", "2i", 0.1843, 0.7474, 0.3316], ["Te", "2i", 0.3249, 0.2759, 0.956], ["O", "2i", 0.0111, 0.7219, 0.1092], ["O", "2i", 0.1047, 0.8747, 0.9328], ["O", "2i", 0.135, 0.1558, 0.0942], ["O", "2i", 0.384, 0.1275, 0.6071], ["O", "2i", 0.3459, 0.9081, 0.3936], ["O", "2i", 0.4732, 0.2872, 0.6923], ["F", "2i", -0.0099, 0.3479, 0.6226], ["F", "2i", 0.0037, 0.9519, 0.3788], ["F", "2i", 0.1711, 0.5345, 0.8505], ["F", "2i", 0.2452, 0.6513, 0.5253], ["F", "2i", 0.2798, 0.3728, 0.1028], ["F", "2i", 0.3278, 0.4876, 0.3496], ["F", "2i", 0.4972, 0.6328, 0.0731], ["F", "2i", 0.5008, 0.0709, 0.104]], "relaxed_in": "r²SCAN", "starting_structure": "a calculated one from the Materials Project"}, "values": {"filled_shells": {"Rb 4p": {"electrons_per_atom": 6.0, "centre_eV": -8.23, "lower_mark_eV": -8.4, "upper_mark_eV": -7.7}, "N 2p": {"electrons_per_atom": 1.8, "centre_eV": -7.52, "lower_mark_eV": -8.1, "upper_mark_eV": -6.8}, "Te 5s": {"electrons_per_atom": 1.6, "centre_eV": -8.38, "lower_mark_eV": -11.0, "upper_mark_eV": -0.9}, "Te 5p": {"electrons_per_atom": 1.5, "centre_eV": -5.07, "lower_mark_eV": -7.1, "upper_mark_eV": -1.5}, "O 2p": {"electrons_per_atom": 4.5, "centre_eV": -2.93, "lower_mark_eV": -8.1, "upper_mark_eV": -0.3}, "F 2p": {"electrons_per_atom": 5.6, "centre_eV": -3.67, "lower_mark_eV": -6.1, "upper_mark_eV": -2.3}}, "shares_within_0.3_eV_of_the_valence_band_top_percent": {"O 2p": 93, "F 2p": 3, "Te 5p": 1, "Te 5s": 1, "the rest": 1}, "shares_within_0.3_eV_of_the_conduction_band_bottom_percent": {"O 2p": 46, "N 2p": 31, "Te 5p": 13, "F 2p": 4, "Te 5s": 1, "the rest": 6}, "shares_of_the_highest_filled_state_percent": {"O 2p": 95, "F 2p": 2, "Te 5p": 1, "Te 5s": 1, "the rest": 1}, "shares_of_the_lowest_empty_state_percent": {"O 2p": 38, "N 2p": 27, "Te 5p": 22, "F 2p": 6, "Te 5s": 1, "the rest": 6}}, "ground_state": {"method": "r²SCAN", "program": "our DFT code", "energy_above_hull_meV_per_atom": 0, "magnetic_order": "none"}, "notes_on_the_results": {"notes": ["The highest energy at which Rb 4p holds most of the states is −8.04 eV, and the next band begins 0.10 eV above that."]}, "run_times": {"this_property": ["Our DFT code, r²SCAN single point with density of states (40 atoms, 48 k-points, 384-point k-mesh for the density of states): 2.9 min on 16 vCPUs (AMD EPYC)."]}}